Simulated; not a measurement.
{"formula": "TaNbSe4", "space_group": "P-6m2", "property": "plasma frequency and Fermi velocity", "method": {"name": "r²SCAN+rVV10", "program": "The DFT code and BoltzTraP2 26.3.1", "known_error": "In our tests on 28 metals, its plasma frequencies missed the measured ones by 13% in the median and were mostly too high, most of all in the magnets Fe and FeSn, at 1.7 and 2.6 times the measured."}, "notes": ["BoltzTraP2 interpolated the bands from 120 irreducible k-points. The sums over the Fermi surface are at 300 K, without spin–orbit coupling. The plasma frequency is Drude's, unscreened. All electrons are taken to have one mean free path λ, which isn't calculated. Correlations that make electrons heavier are left out.", "These are the figures of the magnetic order that is given, and can change much with that order.", "The remaining notes are on the crystal's structure and ground state.", "r²SCAN+rVV10 can give a metal moments that are too large, or that the real one lacks, and can choose the wrong order."], "caution": "The crystal's structure or ground state is in some doubt; see the notes after the results.", "values": {"plasma_frequency_eV": 1.78, "rms_fermi_velocity_1e5_m_per_s": 3.03, "resistivity_times_mean_free_path_1e-16_ohm_m2": 50.7, "lowest_plasma_frequency_eV": 1.26, "highest_plasma_frequency_eV": 1.99, "resistivity_times_mean_free_path_along_best_axis_1e-16_ohm_m2": 39.5, "resistivity_times_mean_free_path_along_worst_axis_1e-16_ohm_m2": 117, "spin_polarisation_of_current_percent": 16}, "structure": {"cell": {"a": 3.462, "c": 13.014}, "sites": [["Ta", "1a", 0, 0, 0], ["Nb", "1d", "1/3", "2/3", 0.5], ["Se", "2g", 0, 0, 0.3715], ["Se", "2h", "1/3", "2/3", 0.1278]], "relaxed_in": "r²SCAN+rVV10", "starting_structure": "a calculated one from the Open Quantum Materials Database"}, "ground_state": {"method": "r²SCAN+rVV10", "program": "dft", "energy_above_hull_meV_per_atom": 2, "magnetic_order": "ferromagnetic", "kind_of_order_is_decided_in_this_method": false}, "notes_on_the_results": {"notes": ["The plasma frequency is 1.99 eV in the ab plane and 1.26 along c, with a root mean square of 1.78.", "The resistivity times λ is 39.5 × 10⁻¹⁶ Ω m² in the ab plane and 117 along c, with a harmonic mean of 50.7.", "The mean plasma frequency is 1.36 eV for the majority spin and 1.15 eV for the minority spin, which add in squares. In these sums the two spins have 0.09 and 0.20 states per eV and atom, with root-mean-square velocities of 4.12 and 2.37 × 10⁵ m/s. With one relaxation time, the current's spin polarisation is 16%, in favour of the majority spin.", "The remaining notes are on the crystal's structure and ground state.", "The magnetic order is undecided, since the lowest states are too close to rank with confidence."]}, "run_times": {"this_property": ["r²SCAN+rVV10 single point with band energies, 3 runs (6 atoms, 784 k-points, spin-polarised): from 14 s (bands at 63 k-points) to 37 s (bands at 320 k-points) on 16 vCPUs (AMD EPYC), summing to 70 s.", "BoltzTraP2, band interpolation and Boltzmann transport, 2 runs (6 atoms, 6 bands): 3 s (63 irreducible k-points) and 3 s (120 irreducible k-points) on 4 vCPUs (AMD EPYC).", "Together these used 19 vCPU-minutes."]}}